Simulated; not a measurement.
{"film": "amorphous In–Zn oxide (In:Zn = 1:1)", "defect": "an added water molecule", "series": "Water molecules in amorphous In–Zn oxide (In:Zn = 1:1), from site to site", "method": "Plane-wave PAW DFT in our DFT code, at the one k-point (¼, ¼, ¼) and at the film's own fixed lattice. r²SCAN found the structures, with the middle of a smooth cutoff at 330 eV in the searches and then at 540 eV. HSE06, DD-PBE0 and HISS are single points at those structures, at 510 eV. DD-PBE0 has 1/ε∞ = 0.248 of exact exchange, by the film's calculated ε∞, and HISS is a double range-separated hybrid. An even number of electrons was relaxed without spin, and then tested for a lower magnetic state in r²SCAN, but not in the hybrids. \"HSE06, relaxed\" is no single point, but has each structure converged again in HSE06. At each charge DFT relaxed starting structures about the site. Where a first round of those gave a form of the wanted sort, with an even number of electrons, a learned potential proposed more. The lowest form of that sort was taken, which needn't be the lowest in the cell. Where hops were searched, it then settled, step by step, into any lower minimum that it reaches with its charge kept, either over less than 0.2 eV or, if that minimum is no hop away, by a way no higher than its lowest hop. The film wasn't annealed about it. Only the neutral molecule was searched, whole or split into two hydroxyls. For those, each H in turn was also tried on every O within 6 Å of the chosen one, so they needn't be neighbours. The first starts lay within about 3.5 Å of the chosen O, and were followed wherever they relaxed to. No dispersion correction was added, which would lower a molecule's energy in the film. Its turning and rattling are treated as harmonic vibrations, which is crude in a wide void. A formation energy counts from the free molecule at rest. The edges are from a 2×2×2 mesh through Γ. Electrons that spread over more than a quarter of the atoms are the band's, and give no value. Atoms' charges and spins, lengths and harmonic wavenumbers are r²SCAN's, the last with all but the defect's own atoms held. A free energy adds the ideal gases, those atoms' modes and an O₂'s spin states, less the chosen O's three modes for each O of the film that those atoms include or replace, and no other change in the film's vibrations or edges. To see whether the glass itself had relaxed, each of r²SCAN's forms was undone and relaxed, which can miss a gain. A form one hop away wasn't, and may include one. It's the end of a hop that was recorded, and others may end lower. In, Ga and Zn count as bonded to O, F or N within 2.65, 2.35 and 2.5 Å, and to Cl within 0.35 more. Two anions are bonded within 2.1 Å, or 2.3 with Cl. A metal's count of O leaves out an added O₂. Its bond to O is broken or made if it passes that length by 0.15 Å on both sides. Coordinates are in Å from the middle of the defect's anions, or from the O that has most of a lone hole, as are a form's distances to the chosen site and to other forms. The film's change leaves out any atom that is added or taken out, with its bonds.", "film's_making": "The film is modelled by 7 cubic, periodic and stoichiometric cells of 162 atoms, with no surface and no hydrogen of their own. A learned potential cooled each from a melt, at 10 K/ps from 1,900 to 700 K, at no pressure. 5 more of this film's cells were dropped for beginning to crystallise. r²SCAN relaxed the cells to zero pressure, though a cube keeps a shear stress of about 1 GPa, and aged them: it put a vacancy (neutral, and +2) or a proton at each O, or a hydride beside each metal atom, relaxed, undid that and relaxed again, and kept any form that was over 0.04 eV lower with no O–O or metal–metal bond. A wider search can still find lower ones. A sputtered or ALD film isn't made so, and its structure may differ.", "known_errors": "At 30 sites of ten such defects in three compositions, r²SCAN's search was repeated with up to twice the starts and other random shakes. Of their 55 forms, 51 kept their energy within 0.05 eV. The other four differed by 0.3 to 0.5 eV (20 to 35% of r²SCAN's mean gap), two each way, so a search can miss a lower form. In cells four times as large, relaxed again in r²SCAN at the lower cutoff and with no new search, 55 formation energies moved by 0.13 eV, and 39 levels by 0.12 (root mean squares; both about 9% of that gap). Those of charged added O, of two holes and of two trapped electrons moved by up to 0.5. At the same structures, 16 r²SCAN levels differed in VASP by 0.04 eV, and 47 formation energies by 0.08 (root mean squares; 3 and 6% of that gap).", "lab_check": "No energy or level of this defect in an amorphous film was compared with a measurement, so those and their trends with composition are unchecked. In crystals, the enthalpies of making Zn(OH)₂, GaOOH and In(OH)₃ from their metals' oxides and water vapour were compared with measured ones, at 298 K and with r²SCAN's harmonic modes. HSE06's were 20% off (0.14 eV for each H₂O; a root mean square), within our bar of 0.2 eV, DD-PBE0's 19%, HISS's 18% and r²SCAN's 6%. HSE06's changes between metals were off by 97% of the measured changes (0.2 eV), which misses our bar of 50%, mostly as it binds GaOOH's water too weakly. The other hybrids' were about as far off, and r²SCAN's by 25%.", "cell": {"atoms": "In36 Zn36 O90", "side_Å": 12.79, "film's_density_g/cm³": 6.32}, "site": "cell 5, site 143, an O that was chosen beside its cell's widest void", "cell's_gap_eV": {"r²SCAN": 0.99, "HSE06": 2.07, "DD-PBE0": 2.74, "HISS": 2.95, "HSE06, relaxed": 2.12}, "charges": [{"charge": "0", "starting_structures": "165", "it_is": "two hydroxyls", "its_anions": [{"atom": "O", "its_metals_(and_how_many_O_each_has)": "Zn at 1.91 Å (4 O), Zn at 2.03 Å (4 O), In at 2.34 Å (5 O)", "Bader_charge_e": -1.29}, {"atom": "O", "its_metals_(and_how_many_O_each_has)": "Zn at 1.97 Å (4 O), In at 2.23 Å (6 O), Zn at 2.29 Å (5 O)", "Bader_charge_e": -1.3}], "hydrogen": [{"nearest_O_Å": 0.986, "next_O_Å": 1.72, "between_those_O_Å": 2.71, "nearest_O's_metals": "Zn at 1.97 Å (4 O), In at 2.23 Å (6 O), Zn at 2.29 Å (5 O)", "other_H_Å": 6.973, "Bader_charge_e": 0.6}, {"nearest_O_Å": 1.005, "next_O_Å": 1.69, "between_those_O_Å": 2.7, "nearest_O's_metals": "Zn at 1.91 Å (4 O), Zn at 2.03 Å (4 O), In at 2.34 Å (5 O)", "other_H_Å": 6.973, "Bader_charge_e": 0.63}], "from_the_chosen_site_Å": 5.98, "film's_change": {"furthest_move": "Zn by 0.40 Å", "bonds_broken": "1 Zn–O"}, "its_own_atoms'_wavenumbers_cm⁻¹": [3242, 2927, 1145, 1124, 1100, 896, 506, 464, 370, 354, 294, 237], "formation_energy_eV": {"r²SCAN": -1.19, "HSE06": -0.96, "DD-PBE0": -0.97, "HISS": -1.19, "HSE06, relaxed": -0.95}, "to_add_for_a_free_energy_eV": {"against": "0.01 bar of H₂O", "100 °C": 0.86}, "lowest_form_of_the_other_sort": {"it_is": "a whole molecule", "its_anions": [{"atom": "O", "its_metals_(and_how_many_O_each_has)": "Zn at 2.05 Å (4 O)", "Bader_charge_e": -1.29}], "hydrogen": [{"nearest_O_Å": 1.012, "next_O_Å": 1.61, "between_those_O_Å": 2.61, "nearest_O's_metals": "Zn at 2.05 Å (4 O)", "other_H_Å": 1.633, "Bader_charge_e": 0.62}, {"nearest_O_Å": 1.006, "next_O_Å": 1.59, "between_those_O_Å": 2.57, "nearest_O's_metals": "Zn at 2.05 Å (4 O)", "other_H_Å": 1.633, "Bader_charge_e": 0.64}], "from_the_chosen_site_Å": 2.57, "film's_change": {"furthest_move": "Zn by 0.95 Å", "move_over_0.5_Å": "2 Zn", "bonds_broken": "2 Zn–O", "bonds_made": "1 Zn–O"}, "its_own_atoms'_wavenumbers_cm⁻¹": [2898, 2785, 1647, 1073, 956, 864, 376, 252, 238], "formation_energy_eV": {"r²SCAN": -0.66, "HSE06": -0.42, "DD-PBE0": -0.43, "HISS": -0.61, "HSE06, relaxed": -0.4}, "to_add_for_a_free_energy_eV": {"against": "0.01 bar of H₂O", "100 °C": 0.84}}}], "two_hydroxyls_over_the_whole_molecule_eV": {"r²SCAN": -0.52, "HSE06": -0.54, "DD-PBE0": -0.54, "HISS": -0.57, "HSE06, relaxed": -0.55}, "note_on_the_runs": "A run of rough relaxations has up to four, with the time of all and the steps of the longest.", "run_times": ["rough r²SCAN relaxations of a search, in our DFT code, 44 runs (162 to 165 atoms): 161 to 1,265 s each on 4 vCPUs (AMD EPYC, Intel Xeon).", "relaxations with a learned potential, and not DFT (165 atoms): 6 s on one shared H100.", "r²SCAN relaxation and single point, in our DFT code, 2 runs (165 atoms): 558 to 646 s each on 8 vCPUs (Intel Xeon).", "single points in HSE06, DD-PBE0, HISS, with the search for lower states, in our DFT code, 2 runs (165 atoms): 55 to 59 s each on one H100.", "HSE06 relaxation and single point, in our DFT code, 2 runs (165 atoms): 26 to 54 s each on one H100.", "r²SCAN force constants by finite differences, in our DFT code, 3 runs (162 to 165 atoms): 273 to 1,251 s each on 8 vCPUs (AMD EPYC, Intel Xeon).", "the molecule H₂O in each method, with its modes, in our DFT code (3 atoms): 346 s on 8 vCPUs (Intel Xeon).", "rough r²SCAN relaxations of a search, in our DFT code (162 atoms): 44 s on 8 vCPUs (AMD EPYC).", "r²SCAN relaxation and single point, in our DFT code (162 atoms): 14 s on one H200.", "single points in HSE06, DD-PBE0, HISS, with the search for lower states, in our DFT code (162 atoms): 38 s on one H200.", "HSE06 relaxation and single point, in our DFT code (162 atoms): 26 s on one H200.", "single points in r²SCAN, HSE06, DD-PBE0, HISS, with the search for lower states, in our DFT code (162 atoms): 119 s on one H200.", "single points in HSE06, with the search for lower states, in our DFT code (162 atoms): 34 s on one H200."]}